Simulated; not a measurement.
{"title": "Be dissolved in Mo", "series": ["Be in elemental metals, on the host's site", "Guests in Mo, on the host's site"], "method": "Plane-wave PAW DFT in our DFT code, in a neutral periodic cell of the ideal crystal, of fixed size, at 0 K, with no zero-point energy or spin–orbit coupling. The learned potential PET-OMat-S 1.0 proposed starting structures, and gives none of the values. r²SCAN relaxed them with quicker settings: a 2×2×2 k-mesh, a smearing of 0.2 eV, coarser grids, larger cores for a host's late metals, and plane waves that fade out around 390 eV. r²SCAN's energies are single points at those structures, on a 5×5×5 mesh (interpolated from a coarser one) with that cutoff at 450 eV and a search for lower electronic and magnetic states, and are extrapolated from a smearing of 0.1 eV to none. PBEsol, RPBE and optB86b-vdW gave single points on the coarse mesh, with spin only where r²SCAN has moments and with those structures stretched to each one's own lattice, and take r²SCAN's correction for the mesh.", "definitions": "A solution energy is that of putting one guest atom in the crystal, and is positive where that costs energy. The guest comes from hexagonal close-packed Be. A removed host atom joins the host. A relaxation volume is by how much the defect would swell a free crystal, from the cell's pressure. The strain energy is roughly what that swelling would take off the solution energy, and hasn't been taken off. A route's highest saddle includes the making of any vacancy, and so is its activation energy in equilibrium, along its easiest direction. Routes and sites that aren't listed aren't compared, and may be lower.", "known_errors": "These solution energies haven't been checked against measurements. In metals, solutes' activation energies by vacancies were on average 6% off the measured ones, and their differences 74%. That misses our mark for the differences. In tests, a final mesh 1.6 times as dense moved 9 solution energies by 0.03 eV on average (0.9% of their size, and 0.06 eV at most). Cells of twice the size moved 15 solution energies by 0.05 eV on average (1.4% of their size, and 0.19 eV at most). VASP in our DFT code's place moved 9 solution energies by 0.01 eV on average (0.3% of their size, and 0.03 eV at most).", "host": {"name": "Mo", "structure": "body-centred cubic", "space_group": "Im-3m (229)", "r²SCAN lattice constants, Å": [3.151, 3.151, 3.151], "r²SCAN bulk modulus, GPa": 273, "supercell": "108 sites, at least 13.37 Å from their images"}, "sites": {"on the Mo site": {"solution energy, eV": {"r²SCAN": 0.65, "PBEsol": 0.56, "RPBE": 0.57, "optB86b-vdW": 0.57}, "agreement": "r²SCAN, PBEsol, RPBE and optB86b-vdW put it from 0.56 to 0.65 eV, a spread of 14% of r²SCAN's value.", "in r²SCAN": {"guest's nearest atoms' distances, Å": {"Mo": [2.73, 2.73, 2.73, 2.73, 2.73, 2.73, 2.73, 2.73, 3.09, 3.09, 3.09, 3.1, 3.1, 3.1]}, "guest's Bader charge, e": 0.71, "guest's Bader volume, Å³": 6.7, "guest's moment, μB": 0.0, "relaxation volume, Å³": -5.2, "those distances in the perfect crystal, Å": {"Mo": [2.73, 2.73, 2.73, 2.73, 2.73, 2.73, 2.73, 2.73, 3.15, 3.15, 3.15, 3.15, 3.15, 3.15]}, "guest's distance from the site, Å": 0.0, "largest move of a host atom, Å": 0.06, "strain energy of the fixed cell, eV": 0.01, "atoms around the guest (x y z from it, Å)": "Mo 1.58 -1.57 1.57; Mo -1.58 -1.57 1.57; Mo 1.58 1.58 1.57; Mo -1.58 1.58 1.57; Mo 1.58 -1.57 -1.58; Mo -1.58 -1.57 -1.58; Mo 1.58 1.58 -1.58; Mo -1.58 1.58 -1.58; Mo 0.00 0.00 3.09; Mo 3.09 0.00 0.00; Mo -3.09 0.00 0.00; Mo 0.00 0.00 -3.10; Mo 0.00 -3.10 0.00; Mo 0.00 3.10 0.00"}}}, "compared": {"each route's highest saddle over the guest on its lowest site, eV": {"by vacancies": {"r²SCAN": 4.4, "PBEsol": 4.21, "RPBE": 3.95, "optB86b-vdW": 4.07}}}, "run_times": ["r²SCAN relaxation of the perfect supercell, in our DFT code (108 atoms): 127 s on 16 vCPUs (AMD EPYC).", "r²SCAN single points at the full cutoff, on the fine mesh with a search for lower electronic states, and on the coarse mesh, in our DFT code (108 atoms): 882 s on 16 vCPUs (AMD EPYC).", "single points in PBEsol, RPBE, optB86b-vdW, in our DFT code (108 atoms): 174 s on 8 vCPUs (AMD EPYC).", "relaxations of a reference crystal or molecule in each functional, in our DFT code, 4 runs (1 to 2 atoms): 5 to 18 s each on 8 vCPUs (AMD EPYC, Intel Xeon).", "a search for single sites' forms with the learned potential PET-OMat-S 1.0, which only proposes structures (108 atoms): 40 s on 4 vCPUs (Intel Xeon).", "r²SCAN relaxations of one site, in our DFT code (108 atoms): 134 s on 8 vCPUs (AMD EPYC).", "r²SCAN single points at the full cutoff, on the fine mesh with a search for lower electronic states, and on the coarse mesh, in our DFT code (108 atoms): 43 s on one H100.", "single points in PBEsol, RPBE, optB86b-vdW, in our DFT code (108 atoms): 10 s on one H100."]}